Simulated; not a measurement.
{"formula": "Np2AmO6", "space_group": "P-3m1", "property": "relaxed structure and formation energy", "method": {"name": "r²SCAN+U (U = 1 eV on Np)", "program": "dft", "known_error": "On 18 oxides and halides of Np and Pu in our tests, each left out of the fit of its elements' energies, it missed measured formation enthalpies by 0.04 eV per atom on average, but, partly against estimated enthalpies, it put some halides 0.05 to 0.27 too low."}, "notes": ["DFT took every step of the relaxation. No distortion of lower symmetry was looked for, except any that an order of spins or orbitals brings, so the crystal may be unstable against one.", "The values with spin–orbit coupling rest on a further run, with no atom moved and the spins started along c. All the others leave it out.", "The hull is built from a list of measured and predicted phases of these elements, in the same method. Most of those were relaxed by a learned potential and then loosely by DFT, which in a few left the potential's cell as it was.", "The energies of the metals with a U, and of O₂, F₂ and Cl₂, each have a shift that is fitted to measured formation enthalpies.", "The density takes Am's mass number as 243.", "The states at the Fermi level are averaged over about 0.1 eV.", "A label such as O1 counts that element's sites, in the structure's order.", "The formation energy is relative to Np's fitted energy, distorted double hcp Am (antiferromagnetic in r²SCAN, unlike the real metal) and O₂'s fitted energy.", "Nearly all the compounds of Am from which the hull is built are copies of like elements' compounds, so a missing competing phase is likelier than usual.", "A partly filled 5f shell has several states in r²SCAN, and a calculation can end in one that is up to 0.1 eV per atom above the lowest, with another gap and another ranking of the magnetic orders. In our tests against measurement, r²SCAN bound trivalent americium too weakly, by about 0.8 eV for each Am atom, and tetravalent by 0.4. So it can make americium divalent where it really isn't.", "The moments on neptunium and americium are the spins alone, without the orbital moment, which opposes the spin and is usually as large or larger. The real moments on neptunium and americium, and their order, may be quite different, or they may vanish.", "The formation energy isn't corrected for spin–orbit coupling.", "r²SCAN+U can choose the wrong magnetic order, or give one to a crystal that really has none."], "caution": "Some of these results are doubtful; see the notes after them.", "values": {"formation_energy_eV_per_atom": -3.506, "energy_above_hull_meV_per_atom": 6, "band_gap_eV": 0.0, "states_at_fermi_level_per_eV_per_atom": 0.26, "unenhanced_sommerfeld_coefficient_mJ_per_K2_per_mol_of_atoms": 0.61, "density_g_per_cm3": 11.32, "volume_Å3_per_atom": 13.25, "magnetic_order": "ferromagnetic", "kind_of_order_is_decided_in_this_method": false, "net_moment_μB_per_formula_unit": 11.0, "band_gap_with_spin_orbit_eV": 0.0, "states_at_fermi_level_with_spin_orbit_per_eV_per_atom": 0.31, "dimensions_of_bonding": 3, "is_polar": false, "nearest_neighbours_Å": {"Np–O": 2.32, "Am–O": 2.34}, "neighbours": {"Np": "8 O at 2.32 to 2.40 Å [NpO₈ cube]", "Am": "8 O (6 at 2.34 and 2 at 2.41 Å) [AmO₈ cube]", "O1": "3 Np at 2.32 Å and 1 Am at 2.41 Å", "O2": "3 Am at 2.34 Å and 1 Np at 2.35 Å", "O3": "4 Np (3 at 2.34 and 1 at 2.40 Å)"}, "shortest_distances_of_other_pairs_Å": {"Np–Np": 3.8, "Am–Am": 3.8, "Np–Am": 3.85}, "lowest_mixture_of_other_formulas": [{"formula": "NpAmO4", "space_group": "Fdd2", "share_of_atoms": 0.667, "formation_energy_eV_per_atom": -3.437, "structure_is_by_analogy": true}, {"formula": "NpO2", "space_group": "Fm-3m", "share_of_atoms": 0.333, "formation_energy_eV_per_atom": -3.662, "structure_is_from": "the Materials Project"}], "energy_above_that_mixture_meV_per_atom": 6}, "structure": {"cell": {"a": 3.8, "c": 9.54}, "sites": [["Np", "2d", "1/3", "2/3", 0.3319], ["Am", "1a", 0, 0, 0], ["O", "2c", 0, 0, 0.2524], ["O", "2d", "1/3", "2/3", 0.0851], ["O", "2d", "1/3", "2/3", 0.5832]], "relaxed_in": "r²SCAN+U (U = 1 eV on Np)", "before_relaxation": {"source": "a guess, made by putting other elements into another crystal's structure, with its cell estimated from like compounds, by learned potentials and a fit to DFT's volumes", "space_group": "P-3m1", "cell": {"a": 3.803, "c": 9.296}, "sites": [["Np", "2d", "1/3", "2/3", 0.3337], ["Am", "1a", 0, 0, 0], ["O", "2c", 0, 0, 0.2529], ["O", "2d", "1/3", "2/3", 0.0851], ["O", "2d", "1/3", "2/3", 0.5834]]}}, "notes_on_the_results": {"notes": ["Through its 8 O, Np shares edges with 9 Np and 3 Am. Through its 8 O, Am shares edges with 6 Np and 6 Am.", "Another structure of this formula, one built by analogy in space group Immm, lies 5 meV per atom above the crystal, which counts as a tie, and has nearly the same volume.", "The relaxed crystal is itself among the listed phases, one built by analogy with a form of CeTh₂O₆.", "Neptunium and americium have no stable isotopes, so this crystal is radioactive.", "The magnetic order is undecided, since the lowest states are too close to rank with confidence.", "Occupations of the f shells' natural orbitals, out of 1 for each spin, with U = 1 eV on Np: Np, majority 0.98, 0.96 × 2, 0.17, 0.09 × 2, 0.07 and minority 0.14, 0.06 × 3, 0.03 × 3. These 5f orbitals are found without spin–orbit coupling, which would mix them, so the real states are combinations of them.", "The electrons with a U may settle in several states, and this is the lowest that a search found in this cell.", "Its electrons could fill whole bands, but these overlap the next by at least 0.96 eV. r²SCAN puts the filled 5f levels of americium too high and the empty ones too low, which can close a gap, and then makes its magnetic order unreliable. Such salts are usually insulators, so the real crystal may well have a gap."]}, "run_times": {"relaxation_and_ground_state": ["r²SCAN+U single point, 11 runs (spin-polarised): from 15 s (9 atoms, 50 k-points, light settings) to 1.8 min (18 atoms, 144 k-points, light settings) on 4 vCPUs (Intel Xeon), summing to 9.5 min.", "r²SCAN+U single point, 10 runs (spin-polarised): from 30 s (9 atoms, 882 k-points) to 2.5 min (36 atoms, 225 k-points) on 16 vCPUs, summing to 9.4 min.", "r²SCAN+U search for the lowest filling of the orbitals, 2 runs (9 atoms, 36 k-points, spin-polarised, light settings): 26 s to 1.9 min each on 4 vCPUs (Intel Xeon).", "r²SCAN+U relaxation, 4 runs (spin-polarised): from 57 s (9 atoms, 400 k-points, 9 steps) to 2.7 min (9 atoms, 400 k-points, 6 steps) on 16 vCPUs, summing to 7.8 min.", "r²SCAN+U single point with band energies, 3 runs (9 atoms, 900 k-points, spin-polarised): from 27 s (bands at 65 k-points) to 1.8 min (bands at 235 k-points) on 16 vCPUs, summing to 3.0 min.", "r²SCAN+U single point with density of states (9 atoms, 192 k-points, 1,536-point k-mesh for the density of states, spin-polarised): 16 s on 16 vCPUs (AMD EPYC).", "r²SCAN+U+SOC single point with density of states (9 atoms, 192 k-points, 1,536-point k-mesh for the density of states): 72 s on 16 vCPUs (AMD EPYC).", "Together these used 6.6 vCPU-hours."]}}